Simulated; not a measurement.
{"formula": "Na2UW2O10", "space_group": "P-1", "property": "electric field gradients and quadrupole couplings", "method": {"name": "r²SCAN", "program": "dft", "known_error": "In our tests on 74 crystals, 83 quadrupole couplings of various elements lay typically 10% from the measured ones, and within 25% four times in five, though small ones can be far off."}, "notes": ["The gradients are for atoms at rest. Vzz is the tensor's principal value of largest size. A coupling is the size of eQVzz/h, for the isotope's tabulated quadrupole moment Q (Stone, IAEA, INDC(NDS)-0833, 2021). A site's number counts its element's sites in the structure's order. The gradients are calculated with harder PAW data than usual, which can change the gradients at elements other than U by about a tenth.", "Spin–orbit coupling is left out, which can move the gradients at and beside U and W. In our tests it moved some heavy elements' by next to nothing, and Bi's in Bi₂Se₃ by over half.", "The remaining notes are on the crystal's structure and ground state.", "Where empty 5f levels set the gap, that in r²SCAN can be far narrower than a hybrid functional's, and we haven't tested it against measurement.", "With spin–orbit coupling a gap in r²SCAN is usually too narrow, so it needn't be nearer the real one than the gap without."], "caution": "Some of these results are doubtful; see the notes after them.", "structure": {"cell": {"a": 6.654, "b": 7.554, "c": 8.495, "alpha": 89.95, "beta": 86.31, "gamma": 73.35}, "sites": [["Na", "2i", 0.0888, 0.1058, 0.2991], ["Na", "2i", 0.1029, 0.5944, 0.3038], ["U", "2i", 0.4944, 0.2506, 0.52], ["W", "2i", 0.3322, 0.0449, 0.8639], ["W", "2i", 0.3348, 0.5427, 0.8629], ["O", "2i", 0.0716, 0.1237, 0.8169], ["O", "2i", 0.0762, 0.593, 0.811], ["O", "2i", 0.2094, 0.322, 0.4994], ["O", "2i", 0.2187, 0.8222, 0.467], ["O", "2i", 0.3241, 0.0686, 0.0746], ["O", "2i", 0.3249, 0.5186, 0.0732], ["O", "2i", 0.3437, 0.7904, 0.8597], ["O", "2i", 0.4028, 0.2746, 0.8152], ["O", "2i", 0.4845, 0.9848, 0.6505], ["O", "2i", 0.4895, 0.5219, 0.6504]], "relaxed_in": "r²SCAN", "starting_structure": "a measured one from the Crystallography Open Database"}, "values": {"sites": {"Na1": {"Vzz_1e21_V_per_m2": 0.65, "asymmetry": 0.69, "isotope": "23Na", "quadrupole_coupling_size_MHz": 1.64, "highest_NQR_line_MHz": 0.886}, "Na2": {"Vzz_1e21_V_per_m2": 0.4, "asymmetry": 0.95, "isotope": "23Na", "quadrupole_coupling_size_MHz": 0.997, "highest_NQR_line_MHz": 0.568}, "U": {"Vzz_1e21_V_per_m2": -76.1, "asymmetry": 1.0}, "W1": {"Vzz_1e21_V_per_m2": -21.2, "asymmetry": 0.79}, "W2": {"Vzz_1e21_V_per_m2": -22.6, "asymmetry": 0.61}, "O1": {"Vzz_1e21_V_per_m2": 2.23, "asymmetry": 0.81, "isotope": "17O", "quadrupole_coupling_size_MHz": 1.38, "highest_NQR_line_MHz": 0.377}, "O2": {"Vzz_1e21_V_per_m2": 2.16, "asymmetry": 0.86, "isotope": "17O", "quadrupole_coupling_size_MHz": 1.34, "highest_NQR_line_MHz": 0.362}, "O3": {"Vzz_1e21_V_per_m2": 1.42, "asymmetry": 0.68, "isotope": "17O", "quadrupole_coupling_size_MHz": 0.879, "highest_NQR_line_MHz": 0.245}, "O4": {"Vzz_1e21_V_per_m2": 1.39, "asymmetry": 0.62, "isotope": "17O", "quadrupole_coupling_size_MHz": 0.859, "highest_NQR_line_MHz": 0.242}, "O5": {"Vzz_1e21_V_per_m2": 2.16, "asymmetry": 0.14, "isotope": "17O", "quadrupole_coupling_size_MHz": 1.34, "highest_NQR_line_MHz": 0.4}, "O6": {"Vzz_1e21_V_per_m2": 2.2, "asymmetry": 0.2, "isotope": "17O", "quadrupole_coupling_size_MHz": 1.36, "highest_NQR_line_MHz": 0.405}, "O7": {"Vzz_1e21_V_per_m2": 5.5, "asymmetry": 0.19, "isotope": "17O", "quadrupole_coupling_size_MHz": 3.4, "highest_NQR_line_MHz": 1.01}, "O8": {"Vzz_1e21_V_per_m2": 5.19, "asymmetry": 0.43, "isotope": "17O", "quadrupole_coupling_size_MHz": 3.21, "highest_NQR_line_MHz": 0.932}, "O9": {"Vzz_1e21_V_per_m2": -3.86, "asymmetry": 0.81, "isotope": "17O", "quadrupole_coupling_size_MHz": 2.39, "highest_NQR_line_MHz": 0.651}, "O10": {"Vzz_1e21_V_per_m2": -3.86, "asymmetry": 0.79, "isotope": "17O", "quadrupole_coupling_size_MHz": 2.39, "highest_NQR_line_MHz": 0.655}}}, "ground_state": {"method": "r²SCAN", "program": "dft", "energy_above_hull_meV_per_atom": 0, "magnetic_order": "none"}, "notes_on_the_results": {"notes": ["Where the asymmetry is near 1, Vzz's sign and axis say little."]}, "run_times": {"this_property": ["r²SCAN single point with electric field gradients (30 atoms, 120 k-points, 800 eV cutoff): 1.7 min on 16 vCPUs (AMD EPYC)."]}}